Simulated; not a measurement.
{"formula": "YFeGe2", "space_group": "Pnma", "property": "altermagnetism and spin splitting", "method": {"name": "r²SCAN", "program": "The DFT code and BoltzTraP2 26.3.1", "known_error": "Its classing of a given order agreed with a second analysis for all 137 antiferromagnets in our tests, and r²SCAN overstated the largest splitting by 40% in the one metal that we set against photoemission (Yang et al., arXiv:2405.12575)."}, "notes": ["These values belong to the calculated collinear order, which may well not be the real one, and another order would have others.", "The remaining notes are on the crystal's structure and ground state.", "r²SCAN puts the magnetic metals Cr, Fe and Co too low in energy beside many of their compounds, so one that has been made can seem unstable, most of all where that element is among its competing phases.", "r²SCAN can give a metal moments that are too large, or that the real one lacks, and can choose the wrong order."], "structure": {"cell": {"a": 7.277, "b": 3.914, "c": 10.158}, "sites": [["Y", "4c", 0.1457, 0.25, 0.1342], ["Fe", "4c", 0.4885, 0.25, 0.8955], ["Ge", "4c", 0.1514, 0.25, 0.8106], ["Ge", "4c", 0.219, 0.25, 0.4375]], "relaxed_in": "r²SCAN", "starting_structure": "a calculated one from the Alexandria database"}, "values": {"is_altermagnet": true, "largest_spin_moment_within_a_sphere_μB": 2.53, "wave_type": "d", "mean_splitting_in_the_top_1_eV_of_filled_states_eV": 0.067, "mean_splitting_in_the_bottom_1_eV_of_empty_states_eV": 0.056, "largest_splitting_in_those_filled_states_eV": 0.498, "largest_spin_polarisation_of_a_current_percent": 17, "is_clearly_below_other_sorts_of_order": null, "best_other_order_less_best_altermagnet_meV_per_magnetic_atom": 38}, "ground_state": {"method": "r²SCAN", "program": "dft", "energy_above_hull_meV_per_atom": 52, "magnetic_order": "antiferromagnetic"}, "notes_on_the_results": {"notes": ["In the calculated order, spins are parallel out to 3.91 Å, and opposed in all of the Fe–Fe pairs at 4.69 Å and in all at 6.11 Å. The real crystal's pattern can be another.", "It is an altermagnet, of d-wave type. No translation or inversion takes one spin's atoms to the other's, but a twofold screw rotation does. So the two spins' bands are split, with a sign that changes across two surfaces through Γ. Of the orders that were searched, the best that isn't an altermagnet lies 47 meV per Fe higher. An order that alternates from cell to cell is no altermagnet. For each of the 7 distinct ways to double the cell, the one that is most like this order was also run, with no atom moved from this order's own relaxed structure. The lowest of those, which alternates across the (001) planes, lies 38 meV per Fe higher. The energy that is given for the best other order counts the lowest of the doubled cells too.", "The splittings leave out spin–orbit coupling, and are between each band and the same band of the other spin at its k-point. A mean splitting is over a mesh of 251 k-points that is skewed to keep off the planes where symmetry allows no splitting. The largest splitting found in the top 1 eV of the filled states is 0.50 eV, between −0.63 and −0.13 eV from the Fermi level, at a point near k = (0.29, 0.4, 0.2). Bands are paired in order of energy, which understates a splitting where they cross. By BoltzTraP2, at 300 K and with one relaxation time for both spins, a current is polarised by up to 17%, one way roughly along [3 0 2] and the other way roughly along [3 0 −2]. Here k is in the reciprocal axes of the conventional cell."]}, "run_times": {"this_property": ["r²SCAN single point with band energies (16 atoms, 320 k-points, bands at 125 k-points, spin-polarised): 76 s on 16 vCPUs (Intel Xeon).", "BoltzTraP2, band interpolation and Boltzmann transport for one spin (16 atoms, 9 bands, 198 irreducible k-points): 2 s on 16 vCPUs (AMD EPYC).", "r²SCAN single point, 8 runs (spin-polarised): from 24 s (16 atoms, 192 k-points) to 88 s (32 atoms, 96 k-points) on 16 vCPUs (Intel Xeon), summing to 8.3 min.", "Together these used 2.6 vCPU-hours."]}}